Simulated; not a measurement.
{"formula": "YAuZn11", "space_group": "C2/m", "property": "optical response and colour of a metal", "method": {"name": "r²SCAN", "program": "dft", "known_error": "In our tests on 21 metals, its reflectance near 633 nm missed the measured one by 4 percentage points in the median, but by 19 to 28 in copper, TiN and AuAl₂, and in an earlier test by 38 in VN."}, "notes": ["The spectrum is that of independent particles, without local fields or spin–orbit coupling. The free electrons' damping isn't calculated, but taken as 0.1 eV. The transitions between bands are smeared by 0.1 eV, and their lifetimes, which would smooth peaks and dips, are left out.", "A reflectance is a flat surface's at normal incidence, and the colour is that of its mirror reflection in daylight. They and ε are means over polarisations. The film is free-standing and has that mean ε, and the sunlight is AM1.5G. The sphere is far smaller than the wavelength, and a value for a range is a mean over photon energy. The dip is the lowest clear local minimum from 390 to 750 nm, and its place is only rough.", "The lowest plasmon is taken as the first energy at which ε₁ rises through zero with an ε₂ under 2, or under 5 if that zero is sharp. The strongest peak of energy loss can lie far higher. Over 8 eV ε₁ often grazes zero, so the plasmon can be many eV wide, and another zero could have counted. Its energy hasn't been tested against measurement."], "values": {"unscreened_plasma_energy_of_free_electrons_eV": 5.71, "least_unscreened_plasma_energy_over_polarisations_eV": 5.01, "polarisation_of_plasmon_and_onset": "in the direction in which the crystal conducts best", "lowest_plasmon_eV": 12.17, "interband_onset_eV": null, "reflectance_percent": {"450 nm": 65, "550 nm": 62, "633 nm": 64, "650 nm": 65}, "permittivity_at_633_nm": {"ε1": -8.2, "ε2": 25}, "dip_in_reflectance": {"wavelength_nm": 580, "reflectance_percent": 62}, "interband_ε2": {"0.5 eV": 95, "0.75 eV": 55, "1 eV": 42, "1.25 eV": 32, "1.5 eV": 30, "2 eV": 24, "3 eV": 18, "5 eV": 4.9}, "plasmonic_quality_−ε1/ε2_at_633_nm": 0.33, "colour_CIELAB": {"L*": 83, "a*": 2, "b*": -2, "C*": 3}, "sunlight_absorbed_by_an_opaque_piece_percent": 30, "daylight_through_a_10_nm_film_percent": 17, "width_of_hyperbolic_range_eV": 0.0, "absorption_of_a_small_sphere_in_water_um2_per_um3": {"400 to 700 nm": 11, "700 to 1350 nm": 3.6}, "mean_interband_ε2_from_800_to_2500_nm": 46}, "structure": {"cell": {"a": 5.16, "b": 12.525, "c": 6.742, "beta": 112.31}, "sites": [["Y", "2a", 0, 0, 0], ["Au", "2c", 0, 0, 0.5], ["Zn", "2d", 0, 0.5, 0.5], ["Zn", "4e", 0.25, 0.25, 0], ["Zn", "8j", 0.0999, 0.3899, 0.214], ["Zn", "8j", 0.1833, 0.1789, 0.3528]], "relaxed_in": "r²SCAN", "starting_structure": "a calculated one from the Alexandria database"}, "ground_state": {"method": "r²SCAN", "program": "dft", "energy_above_hull_meV_per_atom": 21, "magnetic_order": "none"}, "notes_on_the_results": {"notes": ["The free electrons' plasma energy is 5.71 eV (6.6 at 6° from a, 5.4 nearly perpendicular to the ab plane and 5.0 along b). The plasmon is given for light polarised in the direction in which the crystal conducts best. With the transitions between bands, the lowest plasmon lies at 12.17 eV, where that polarisation's ε₁ rises through zero and ε₂, with the free electrons' part, is 0.97.", "For light polarised in the direction in which the crystal conducts best, the ε₂ of the transitions between bands is already over 1 at 0.3 eV, the lowest energy that is looked at, so no onset is given. A clear window, in which it stays under 1 just above the plasmon, is looked for only where the plasmon lies under 5 eV.", "The absorption of a small sphere of it in water has no strong, clear peak between 0.5 and 5 eV, but rises to 79 μm² per μm³ by 5 eV. The sphere's plasmon needs ε₁ near −3.5 and a small ε₂."]}, "run_times": {"this_property": ["r²SCAN single point with independent-particle optics (13 atoms, 375 k-points, 151 bands, k·p interpolation between the k-points): 67 s on 16 vCPUs (AMD EPYC)."]}}